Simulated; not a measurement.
{"formula": "Li3Tl3VCl8", "space_group": "R-3m", "property": "effective masses", "method": {"name": "r²SCAN+U+rVV10 without spin–orbit coupling or phonons, as the bare bands' conductivity masses, averaged over each edge's carriers at 300 K", "program": "The DFT code and BoltzTraP2 26.3.1"}, "notes": ["A carrier's mass is the harmonic mean over directions.", "The distance to the next band is the least at one k-point, among the states within 0.1 eV of the edge.", "A density-of-states mass is that of one band with both spins which would hold as many carriers.", "Spin–orbit coupling on its heavy atoms can change the masses markedly.", "The moments are held in their order, which a real crystal may have lost at 300 K. Another order, even of nearly the same energy, can halve or double a heavy mass.", "These masses can depend strongly on the U, and with the same U two codes differed by a quarter in one of our tests. Real carriers in such a crystal may hop as small polarons, which are left out.", "Coordinates of k are in the reciprocal axes of the conventional cell.", "The remaining notes are on the crystal's structure and ground state.", "In our tests on five chlorides and bromides, the gap in r²SCAN with a U was up to 1.5 eV too narrow.", "With spin–orbit coupling a gap in r²SCAN+U+rVV10 is usually too narrow, so it needn't be nearer the real one than the gap without.", "r²SCAN+U+rVV10 can choose the wrong magnetic order, or give one to a crystal that really has none."], "caution": "Some of these results are doubtful; see the notes after them.", "values": {"electron_mass_mₑ": 0.44, "electron_masses_by_direction_mₑ": {"in the ab plane": 0.41, "along c": 0.5}, "electron_density_of_states_mass_mₑ": 0.38, "effective_density_of_conduction_states_at_300_K_per_cm3": 6e+18, "conduction_bottom_at": "Γ", "distance_to_the_next_conduction_band_of_its_spin_eV": 1.06, "distance_to_the_conduction_bottom_of_the_other_spin_eV": 0.01, "hole_mass_mₑ": 9.3, "hole_masses_by_direction_mₑ": {"in the ab plane": 13, "along c": 6.0}, "hole_density_of_states_mass_mₑ": 11, "effective_density_of_valence_states_at_300_K_per_cm3": 9.3e+20, "valence_top_at": "zone-boundary point k = (0.5, 0, 0.5)", "distance_to_the_next_valence_band_of_its_spin_eV": 0.0, "distance_to_the_valence_top_of_the_other_spin_eV": 1.32}, "structure": {"cell": {"a": 7.494, "c": 22.036}, "sites": [["Li", "9d", 0.5, 0, 0.5], ["Tl", "9e", 0.5, 0, 0], ["V", "3b", 0, 0, 0.5], ["Cl", "6c", 0, 0, 0.2294], ["Cl", "18h", 0.163, 0.837, 0.5623]], "relaxed_in": "r²SCAN+U+rVV10 (U = 1 eV on V)", "starting_structure": "a calculated one from the Alexandria database"}, "ground_state": {"method": "r²SCAN+U+rVV10", "program": "dft", "energy_above_hull_meV_per_atom": 51, "magnetic_order": "ferromagnetic", "kind_of_order_is_decided_in_this_method": false}, "notes_on_the_results": {"notes": ["HSE06 puts the valence top near k = (0.28, 0.28, 0), so the holes' masses may differ from these.", "The remaining notes are on the crystal's structure and ground state.", "The magnetic order is undecided, since the lowest states are too close to rank with confidence. The spins lie 7.5 Å or more apart and hardly couple, so they would be paramagnetic at all but the lowest temperatures."], "on_the_method": {"known_error": "We have no test on magnets or on bands as narrow as its holes', whose masses depend strongly on the functional and the U, and whose real carriers often hop as small polarons."}}, "run_times": {"this_property": ["r²SCAN+U+rVV10 single point with band energies, 5 runs (15 atoms, 128 k-points, spin-polarised): from 14 s (bands at 28 k-points) to 52 s (bands at 320 k-points) on 16 vCPUs (Intel Xeon), summing to 2.7 min.", "BoltzTraP2, band interpolation and Boltzmann transport (15 atoms, 5 bands, 235 irreducible k-points): 3 s on 4 vCPUs (AMD EPYC).", "Together these used 43 vCPU-minutes."]}}